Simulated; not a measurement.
{"formula": "PbMgI4", "space_group": "C2/m", "property": "effective masses", "method": {"name": "r²SCAN+rVV10 without spin–orbit coupling or phonons, as the bare bands' conductivity masses, averaged over each edge's carriers at 300 K", "program": "The DFT code and BoltzTraP2 26.3.1", "known_error": "Without spin–orbit coupling, masses in compounds of Tl, Pb, Bi, Po or At can be far off, and in our tests on two lead chalcogenides were about four times the measured ones or more."}, "notes": ["The layers lie in the bc plane.", "A carrier's mass is the harmonic mean over directions.", "The distance to the next band is the least at one k-point, among the states within 0.1 eV of the edge.", "Spin–orbit coupling on its heavy atoms can change the masses markedly.", "Coordinates of k are in the reciprocal axes of the conventional cell.", "The remaining notes are on the crystal's structure and ground state.", "Without spin–orbit coupling, the gap in r²SCAN+rVV10 of a halide of Tl or Pb is typically about 10% too narrow.", "With spin–orbit coupling a gap in r²SCAN+rVV10 is usually too narrow, so it needn't be nearer the real one than the gap without."], "caution": "Some of these results are doubtful; see the notes after them.", "values": {"electron_mass_mₑ": 0.47, "electron_masses_by_direction_mₑ": {"along c": 0.27, "along b": 0.38, "normal to the bc plane": 22}, "electron_mass_within_layers_mₑ": 0.32, "electron_density_of_states_mass_mₑ": 1.3, "effective_density_of_conduction_states_at_300_K_per_cm3": 3.9e+19, "conduction_bottom_at": "near k = (0.54, 0, 0)", "distance_to_the_next_conduction_band_eV": 0.57, "hole_mass_mₑ": 0.79, "hole_masses_by_direction_mₑ": {"at 9° from c": 0.45, "along b": 1.2, "at 9° from the normal to the bc plane": 1.4}, "hole_mass_within_layers_mₑ": 0.66, "hole_density_of_states_mass_mₑ": 0.89, "effective_density_of_valence_states_at_300_K_per_cm3": 2.1e+19, "valence_top_at": "zone-boundary point k = (0, 0, 0.5)", "distance_to_the_next_valence_band_eV": 0.61}, "structure": {"cell": {"a": 15.716, "b": 4.324, "c": 7.744, "beta": 118.03}, "sites": [["Pb", "2a", 0, 0, 0], ["Mg", "2d", 0, 0.5, 0.5], ["I", "4i", 0.1228, 0, 0.7651], ["I", "4i", 0.3715, 0, 0.6777]], "relaxed_in": "r²SCAN+rVV10", "starting_structure": "a calculated one from the Alexandria database"}, "ground_state": {"method": "r²SCAN+rVV10", "program": "dft", "energy_above_hull_meV_per_atom": 20, "magnetic_order": "none"}, "notes_on_the_results": {"notes": ["HSE06 puts the conduction bottom at zone-boundary point k = (1, 0, 0), so the electrons' masses may differ from these."]}, "run_times": {"this_property": ["r²SCAN+rVV10 single point with band energies, 2 runs (6 atoms, 48 k-points): 11 s (bands at 1 k-point) and 18 s (bands at 72 k-points) on 4 vCPUs (Intel Xeon).", "r²SCAN+rVV10 single point with band energies, 4 runs (6 atoms, 48 k-points): from 5 s (bands at 293 k-points) to 10 s (bands at 320 k-points) on 16 vCPUs, summing to 33 s.", "BoltzTraP2, band interpolation and Boltzmann transport (6 atoms, 3 bands, 582 irreducible k-points): 7 s on 4 vCPUs (AMD EPYC).", "Together these used 11 vCPU-minutes."]}}